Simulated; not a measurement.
{"material": "amorphous SiO₂/largely crystalline HfO₂ with an oxide layer of 75% Ti and 25% Mg", "family": "dipole layers between amorphous silica and largely crystalline hafnia", "design": {"dopant": "Mg", "codopant": "Ti", "share": 75}, "added_cations_1e14_per_cm2": {"Mg": 1.81, "Ti": 5.44}, "method": "Learned potentials made this structure. NEP89 quenched the two films, and PET-MAD relaxed them, and then, with every mass set to 25 u, melted the middle of the stack at 5000 K, held it at 3200 K for 4.5 ps, cooled it to 1400 K in 9 ps and then to 100 K, and relaxed it. r²SCAN at 500 eV (PAW, Γ point, dipole correction) then relaxed it for up to 12 steps, towards 0.12 eV/Å. Atoms tagged 0 stayed where the potentials put them, and those tagged 2 moved as one body. The undoped stacks' and crystalline oxides' values were calculated beforehand in the DFT code, with the same PAW files. A threshold shift is the vacuum step of a blank, which is the same stack with a layer of HfO₂, less this stack's.", "check_against_measurements": "This method missed its check: for six elements, differences between mean shifts were 0.32 V off, where 0.25 was allowed and predicting no change gives 0.44. That supports a large change's direction, and not its size. The other quantities are unchecked. Measured with Ti alone, in other stacks: about +0.25 V for 1 nm of its oxide (Maeng et al., Applied Physics Letters 96, 082905, 2010).", "limits": "There is no silicon channel, gate metal or fixed charge, and the layer was put at the interface by hand. The potentials have no explicit long-range electrostatics. PET-MAD's energies favour large dipoles more than r²SCAN's do, so it probably exaggerates differences between layers. The slab's free faces can set its gap. The melt's height is fixed by an assumed volume for each oxide, which the added thickness mostly repeats.", "note": "This is one small glass. Its step scatters from glass to glass by 0.6 to 1.2 V, depending on the layer, so only the mean of many is a prediction. A state's shares are as the DFT code divides it among the atoms, and another division would give other shares.", "zero_of_the_shifts": "The blank only adds HfO₂ to HfO₂, which should shift nothing, yet its vacuum step lies 0.26 ± 0.05 V from that of the stack with no layer, for an unknown cause. So the zero of these shifts is unsure by about that much, and those from the blank were mostly more negative than the measured ones. This layer's mean shift is negative from the blank and positive from the stack with no layer, so the calculation doesn't show which way it moves a threshold.", "threshold_shift_of_all_cells_V": {"mean": -0.209, "standard_error": 0.064, "cells": 125, "mean_from_the_stack_with_no_layer": 0.057}, "r2SCAN": {"vacuum_step_hafnia_less_silica_eV": -1.528, "slab_gap_eV": 2.941, "highest_filled_state_shares": {"O": 0.95, "Si": 0.04, "Hf": 0.0, "Ti": 0.0, "Mg": 0.02}, "lowest_empty_state_shares": {"O": 0.2, "Si": 0.01, "Hf": 0.03, "Ti": 0.76, "Mg": 0.0}, "threshold_shift_V": -0.263, "largest_force_left_eV_per_angstrom": 0.11, "dopants": {"Mg": {"effective_coordination_number": 3.74, "oxygen_bond_angstrom": 1.995, "share_of_its_oxygens_on_Si": 0.88, "share_of_its_oxygens_on_Hf": 0.25}, "Ti": {"effective_coordination_number": 4.55, "oxygen_bond_angstrom": 1.888, "share_of_its_oxygens_on_Si": 0.48, "share_of_its_oxygens_on_Hf": 0.56}}, "Si_O_Si_bridges": 36, "oxygens_on_one_Si": 24, "O_O_bonds": 0}, "structure_from_the_learned_potentials": {"cell_angstrom": [10.5, 10.5, 29.0], "elements": "O O Si O Si O Si O O O O Si O Si O O Si O O O O O O Si O O O O Si O O O Si Si Si O O Si O O Si O Si O O Si Si O O Si O Si Si O Si Si O O O O O O O O O O O Si O O Si Si Hf O O Hf O Hf Hf O O O O O O Hf O Hf O O O O O Hf Hf O Hf Hf O O Hf Hf O O Hf Hf Hf O O Hf O Hf O O O O O O Hf Hf O O O Hf O Hf O O O O O O O O O O O O Hf O O O Hf Hf O Ti O O O O O O Ti Mg Ti Ti O O Mg O O O O Ti O Ti", "tags": "1110001100010010101011111100111101111010010011000101000010111001101101012222221122122222112122221221112112112121112222121212112111211111211211211111111111111111111111", "positions_angstrom": [[7.216, 3.361, 10.632], [7.325, 8.614, 14.631], [1.458, 5.904, 10.739], [10.055, 2.446, 9.138], [4.059, 4.326, 6.188], [10.076, 6.903, 7.98], [3.443, 6.427, 14.85], [7.266, 1.745, 12.499], [9.13, 8.247, 6.101], [6.52, 6.773, 7.943], [8.006, 0.011, 6.033], [5.365, 8.734, 11.313], [5.602, 4.932, 6.122], [1.937, 6.441, 5.88], [1.294, 7.301, 9.928], [5.473, 0.71, 6.77], [8.764, 8.738, 13.832], [7.048, 4.171, 8.175], [8.685, 10.105, 12.967], [9.766, 10.467, 7.886], [8.724, 0.57, 10.452], [5.34, 8.255, 9.783], [3.908, 9.308, 11.732], [2.581, 9.792, 12.526], [4.893, 2.985, 9.304], [7.558, 4.43, 13.095], [3.003, 5.303, 5.342], [2.064, 6.485, 7.505], [1.106, 10.214, 18.978], [8.125, 0.445, 16.011], [2.183, 2.99, 9.612], [3.776, 5.813, 13.36], [3.913, 1.186, 6.614], [7.592, 4.637, 14.762], [6.198, 3.948, 9.517], [6.512, 9.87, 11.546], [0.912, 5.984, 12.276], [9.46, 9.825, 6.396], [3.063, 5.584, 10.809], [7.665, 1.368, 8.228], [1.809, 9.397, 6.138], [7.926, 7.642, 10.045], [6.841, 5.403, 7.12], [6.835, 9.361, 8.146], [10.099, 8.553, 14.809], [0.653, 3.177, 10.113], [6.793, 7.977, 9.002], [0.389, 10.054, 5.612], [3.007, 0.001, 5.905], [1.258, 1.83, 12.846], [3.948, 2.685, 5.896], [3.418, 2.958, 8.606], [1.074, 7.456, 8.341], [0.328, 6.162, 5.575], [9.141, 1.09, 8.902], [9.542, 6.713, 6.453], [2.068, 7.506, 17.62], [3.537, 4.511, 7.669], [1.751, 0.539, 11.941], [5.217, 3.803, 12.374], [0.501, 4.796, 10.035], [3.166, 1.264, 8.06], [1.465, 8.93, 7.7], [0.559, 2.758, 11.674], [2.959, 10.116, 14.06], [2.218, 7.992, 5.376], [5.714, 7.29, 12.111], [6.781, 3.263, 12.191], [8.254, 5.712, 6.34], [1.46, 8.601, 12.423], [6.946, 0.243, 7.276], [7.806, 0.34, 11.791], [9.802, 8.737, 23.221], [2.798, 2.24, 21.652], [8.047, 4.644, 23.647], [8.051, 0.83, 22.132], [9.796, 2.242, 21.649], [4.549, 0.83, 22.135], [4.676, 3.886, 16.858], [8.125, 1.096, 19.974], [2.799, 7.488, 21.635], [1.05, 9.882, 23.653], [2.456, 0.041, 18.159], [8.053, 9.886, 23.653], [9.8, 4.96, 21.833], [6.301, 8.739, 23.225], [6.299, 10.214, 21.843], [1.052, 6.075, 22.115], [0.114, 1.552, 13.99], [7.93, 3.636, 19.929], [4.547, 9.885, 23.658], [1.295, 8.894, 19.922], [9.805, 7.488, 21.633], [2.801, 3.493, 23.233], [6.3, 3.496, 23.228], [8.048, 2.2, 23.604], [3.128, 2.871, 19.586], [9.798, 3.494, 23.231], [9.802, 10.214, 21.837], [6.569, 6.343, 17.888], [6.583, 7.047, 15.982], [9.7, 1.972, 15.713], [4.552, 2.198, 23.609], [3.321, 5.008, 15.646], [6.241, 7.661, 19.433], [1.05, 0.829, 22.131], [9.752, 2.609, 19.536], [1.039, 6.371, 19.945], [1.05, 7.439, 23.591], [9.872, 7.813, 19.554], [1.05, 4.638, 23.649], [1.106, 4.4, 17.458], [1.112, 3.439, 19.376], [4.686, 7.299, 15.422], [6.3, 4.961, 21.827], [8.053, 7.446, 23.586], [6.295, 2.241, 21.648], [2.802, 4.958, 21.835], [2.754, 7.408, 19.489], [8.051, 6.079, 22.113], [4.76, 3.699, 20.113], [4.552, 4.642, 23.649], [8.068, 6.311, 19.955], [2.8, 8.736, 23.223], [8.023, 8.854, 19.531], [8.169, 10.458, 18.236], [1.046, 2.195, 23.606], [4.558, 6.529, 19.964], [4.653, 10.453, 16.373], [6.304, 0.722, 18.218], [6.302, 7.491, 21.634], [4.455, 1.048, 20.025], [0.755, 0.966, 19.94], [8.16, 6.109, 15.118], [9.554, 4.321, 18.156], [0.851, 2.809, 16.424], [4.554, 7.445, 23.586], [4.532, 2.614, 15.327], [6.209, 2.411, 19.523], [2.8, 10.213, 21.839], [9.55, 7.083, 17.776], [6.483, 3.748, 17.918], [4.551, 6.077, 22.114], [0.479, 7.495, 16.463], [5.687, 0.36, 14.196], [0.639, 7.39, 13.34], [9.136, 7.495, 12.834], [6.096, 4.861, 15.44], [5.77, 5.346, 10.251], [0.47, 5.646, 16.056], [4.186, 2.192, 17.936], [4.6, 8.908, 19.009], [6.551, 10.124, 15.671], [7.714, 6.749, 11.668], [7.908, 4.934, 18.616], [4.36, 0.137, 18.297], [9.41, 1.59, 17.819], [3.07, 4.438, 18.104], [3.797, 3.815, 13.909], [10.274, 9.605, 18.179], [2.609, 2.374, 13.542], [2.005, 7.252, 14.719], [8.439, 3.401, 15.335], [4.098, 0.852, 14.831], [6.806, 8.834, 17.101], [4.646, 5.654, 11.679]]}, "structure_after_r2SCAN": {"cell_angstrom": [10.5, 10.5, 29.0], "elements": "O O Si O Si O Si O O O O Si O Si O O Si O O O O O O Si O O O O Si O O O Si Si Si O O Si O O Si O Si O O Si Si O O Si O Si Si O Si Si O O O O O O O O O O O Si O O Si Si Hf O O Hf O Hf Hf O O O O O O Hf O Hf O O O O O Hf Hf O Hf Hf O O Hf Hf O O Hf Hf Hf O O Hf O Hf O O O O O O Hf Hf O O O Hf O Hf O O O O O O O O O O O O Hf O O O Hf Hf O Ti O O O O O O Ti Mg Ti Ti O O Mg O O O O Ti O Ti", "tags": "1110001100010010101011111100111101111010010011000101000010111001101101012222221122122222112122221221112112112121112222121212112111211111211211211111111111111111111111", "positions_angstrom": [[7.223, 3.234, 10.597], [7.31, 8.528, 14.498], [1.511, 5.858, 10.69], [10.055, 2.446, 9.138], [4.059, 4.326, 6.188], [10.076, 6.903, 7.98], [3.448, 6.371, 14.784], [7.297, 1.686, 12.51], [9.13, 8.247, 6.101], [6.52, 6.773, 7.943], [8.006, 0.011, 6.033], [5.376, 8.7, 11.311], [5.602, 4.932, 6.122], [1.937, 6.441, 5.88], [1.32, 7.273, 9.92], [5.473, 0.71, 6.77], [8.766, 8.644, 13.739], [7.048, 4.171, 8.175], [8.715, 10.025, 12.899], [9.766, 10.467, 7.886], [8.736, 0.55, 10.435], [5.339, 8.228, 9.778], [3.916, 9.248, 11.746], [2.562, 9.721, 12.494], [4.894, 2.998, 9.302], [7.575, 4.378, 13.028], [3.003, 5.303, 5.342], [2.064, 6.485, 7.505], [1.092, 10.095, 18.86], [8.065, 0.402, 15.887], [2.195, 2.972, 9.604], [3.783, 5.762, 13.291], [3.913, 1.186, 6.614], [7.615, 4.581, 14.691], [6.228, 3.912, 9.519], [6.513, 9.849, 11.51], [0.996, 5.894, 12.24], [9.46, 9.825, 6.396], [3.117, 5.528, 10.718], [7.665, 1.368, 8.228], [1.809, 9.397, 6.138], [7.937, 7.66, 10.035], [6.841, 5.403, 7.12], [6.835, 9.361, 8.146], [10.08, 8.47, 14.738], [0.669, 3.156, 10.104], [6.793, 7.977, 9.002], [0.389, 10.054, 5.612], [3.007, 0.001, 5.905], [1.282, 1.755, 12.804], [3.948, 2.685, 5.896], [3.425, 2.957, 8.597], [1.074, 7.456, 8.341], [0.328, 6.162, 5.575], [9.141, 1.09, 8.902], [9.542, 6.713, 6.453], [2.083, 7.415, 17.52], [3.537, 4.511, 7.669], [1.759, 0.476, 11.881], [5.231, 3.731, 12.335], [0.52, 4.773, 9.999], [3.166, 1.264, 8.06], [1.465, 8.93, 7.7], [0.6, 2.732, 11.664], [2.883, 10.038, 14.041], [2.218, 7.992, 5.376], [5.729, 7.253, 12.094], [6.793, 3.188, 12.159], [8.254, 5.712, 6.34], [1.448, 8.53, 12.353], [6.946, 0.243, 7.276], [7.819, 0.294, 11.764], [9.774, 8.596, 23.116], [2.77, 2.098, 21.547], [8.019, 4.502, 23.542], [8.023, 0.688, 22.027], [9.768, 2.1, 21.544], [4.521, 0.688, 22.03], [4.657, 3.803, 16.781], [8.116, 0.962, 19.869], [2.77, 7.346, 21.53], [1.022, 9.74, 23.548], [2.439, -0.039, 18.056], [8.025, 9.744, 23.548], [9.772, 4.819, 21.728], [6.272, 8.597, 23.12], [6.27, 10.073, 21.738], [1.024, 5.934, 22.01], [0.144, 1.47, 13.942], [7.892, 3.514, 19.855], [4.518, 9.744, 23.553], [1.28, 8.773, 19.808], [9.777, 7.346, 21.528], [2.772, 3.352, 23.128], [6.271, 3.355, 23.124], [8.02, 2.058, 23.5], [3.085, 2.748, 19.486], [9.77, 3.353, 23.126], [9.773, 10.073, 21.732], [6.562, 6.274, 17.793], [6.595, 6.974, 15.892], [9.704, 1.906, 15.642], [4.523, 2.056, 23.504], [3.348, 4.948, 15.563], [6.216, 7.542, 19.359], [1.022, 0.687, 22.026], [9.717, 2.479, 19.447], [1.021, 6.233, 19.824], [1.022, 7.298, 23.486], [9.846, 7.717, 19.458], [1.022, 4.496, 23.544], [1.049, 4.35, 17.432], [1.064, 3.325, 19.324], [4.696, 7.242, 15.343], [6.272, 4.82, 21.722], [8.025, 7.304, 23.482], [6.267, 2.099, 21.543], [2.774, 4.817, 21.73], [2.727, 7.266, 19.382], [8.023, 5.937, 22.008], [4.708, 3.568, 20.056], [4.523, 4.501, 23.544], [8.033, 6.196, 19.866], [2.772, 8.595, 23.118], [7.999, 8.738, 19.408], [8.135, 10.349, 18.117], [1.018, 2.053, 23.501], [4.542, 6.41, 19.854], [4.661, 10.397, 16.27], [6.278, 0.622, 18.148], [6.274, 7.35, 21.53], [4.42, 0.922, 19.921], [0.718, 0.83, 19.836], [8.182, 6.056, 15.036], [9.504, 4.2, 18.082], [0.823, 2.764, 16.381], [4.525, 7.303, 23.482], [4.558, 2.541, 15.25], [6.157, 2.305, 19.434], [2.772, 10.071, 21.734], [9.574, 6.967, 17.699], [6.442, 3.658, 17.851], [4.522, 5.936, 22.009], [0.481, 7.431, 16.38], [5.614, 0.265, 14.054], [0.647, 7.3, 13.272], [9.149, 7.401, 12.746], [6.122, 4.791, 15.368], [5.911, 5.322, 10.299], [0.488, 5.577, 15.984], [4.188, 2.108, 17.851], [4.604, 8.803, 18.895], [6.525, 10.049, 15.524], [7.715, 6.645, 11.589], [7.866, 4.814, 18.55], [4.356, 0.021, 18.192], [9.394, 1.469, 17.715], [3.027, 4.336, 18.031], [3.811, 3.744, 13.843], [10.27, 9.485, 18.044], [2.651, 2.261, 13.508], [2.011, 7.188, 14.648], [8.467, 3.348, 15.262], [4.063, 0.797, 14.736], [6.814, 8.787, 16.961], [4.673, 5.618, 11.644]]}, "run_times": ["melt and quench of 2 cells with the learned potential PET-MAD, 64 runs (166 atoms): 2,293 to 5,733 s each on 4 vCPUs (AMD EPYC, Intel Xeon).", "r²SCAN relaxation, 127 runs (166 atoms): 90 to 1,188 s each on 16 vCPUs (AMD EPYC, Intel Xeon).", "HSE06 single point, 4 runs (166 atoms): 429 to 590 s each on 16 vCPUs (AMD EPYC)."]}